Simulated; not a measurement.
{"formula": "Ti2VNiIr2Al2", "space_group": "P-4m2", "property": "band gap and magnetic moments under pressure", "method": {"name": "r²SCAN, from cells of slightly less and more volume with the shape and atoms relaxed, at 0 K", "program": "dft", "known_error": "In our tests of r²SCAN on nine mostly stiff crystals without moments, the gap's dE/d ln V was on average 1.0 eV from the measured one and its dE/dP 7 meV per GPa, though a soft crystal's error per GPa can be many times that, and those tests say nothing of a magnet's slopes."}, "notes": ["The remaining notes are on the crystal's structure and ground state.", "The ground state's two gaps alone don't show whether spin–orbit coupling has inverted the bands.", "r²SCAN can choose the wrong magnetic order, or give one to a crystal that really has none."], "caution": "Some of these results are doubtful; see the notes after them.", "values": {"gap_slope_with_pressure_meV_per_GPa": -7.1, "gap_slope_with_log_volume_eV": 1.42, "least_direct_gap_slope_with_log_volume_eV": 0.6, "log_moment_slope_with_log_volume": 0.82, "hydrostatic_bulk_modulus_GPa": 199}, "structure": {"cell": {"a": 4.289, "c": 6.096}, "sites": [["Ti", "2g", 0, 0.5, 0.2535], ["V", "1a", 0, 0, 0], ["Ni", "1c", 0.5, 0.5, 0.5], ["Ir", "1b", 0.5, 0.5, 0], ["Ir", "1d", 0, 0, 0.5], ["Al", "2g", 0, 0.5, 0.7406]], "relaxed_in": "r²SCAN", "starting_structure": "a calculated one from the Open Quantum Materials Database"}, "ground_state": {"method": "r²SCAN", "program": "dft", "energy_above_hull_meV_per_atom": 0, "band_gap_eV": 0.14, "band_gap_with_spin_orbit_eV": 0.08, "magnetic_order": "antiferromagnetic"}, "notes_on_the_results": {"notes": ["With 1% less and more volume (steps of 0.01 in ln V), and the shape and atoms relaxed, in the same magnetic order, the pressure changes by +2.03 and −1.95 GPa, which is a bulk modulus of 199 GPa. Each 1% of volume changes a by 0.33% and c by 0.34%.", "The r²SCAN gap changes by −15 meV when squeezed and by +14 meV when stretched, so dE/d ln V is 1.42 eV and dE/dP is −7.1 meV per GPa.", "The least direct gap changes by −6 meV when squeezed and by +6 meV when stretched, so its dE/d ln V is 0.60 eV and its dE/dP is −3.0 meV per GPa.", "The integral of the spin density's size, which is 0.53 μB per atom, changes by −0.83% when squeezed and by +0.81% when stretched, so d ln m/d ln V is 0.82.", "A slope of under 1 eV in the volume is within the method's error, so even its sign is unsure.", "Spin–orbit coupling may invert the bands, and these values, which leave it out, could then be far off.", "The remaining notes are on the crystal's structure and ground state.", "In its magnetic order, a distortion shifts atoms by up to 0.01 Å, which is averaged out in the structure that is given.", "Calculated moments can open a gap as narrow as this crystal's in one that is really a metal, as r²SCAN's do in TaSe₂, though a real gap may also be wider."]}, "run_times": {"this_property": ["r²SCAN relaxation in a fixed cell, 7 runs (16 atoms, 168 k-points, spin-polarised): from 22 s (1 step) to 42 s (3 steps) on 16 vCPUs (AMD EPYC), summing to 3.9 min.", "r²SCAN single point with band energies, 3 runs (16 atoms, 168 k-points, bands at 182 k-points, spin-polarised): 53 to 62 s each on 16 vCPUs (AMD EPYC), summing to 2.9 min.", "Together these used 1.8 vCPU-hours."]}}